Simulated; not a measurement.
{"formula": "CoRh4Al5", "space_group": "P4/mmm", "property": "orbital make-up of the electronic states", "method": {"name": "r²SCAN, with Löwdin's projections of the states", "program": "our DFT code", "known_error": "In our tests on 61 crystals, our DFT code and VASP agreed within 0.05 eV on a centre and 1 point on a share nine times in ten, but another choice of orbitals often changes a share by 10 to 60% of itself, and typically moves a centre by 0.1 eV, or by 0.3 for an early metal's d and 0.7 for a metal's p."}, "notes": ["Our DFT code projects the states on free atoms' orbitals, made orthogonal by Löwdin's method, and our own script averages over energy, so counts and shares are approximate.", "A shell's centre is the mean energy of the middle 80% of its filled states, over all its element's atoms, and its marks are the means around their 10% and 90% points. Its count includes its share of the bonds, so a formally empty shell has one too.", "Energies are from the Fermi level, and states are counted down to −12 eV, or −17 for Al 3p. A shell may have gaps between its marks, so its centre is a mean and needn't be a level. Weight in a distant band can pull a mark far out, and the centre too.", "Densities of states are of both spins, and are converged to about 5%, except beside narrow peaks and in dips. Those at the Fermi level are averaged over about 0.1 eV, so beside a steep edge they take in its tail.", "The rest of the states lies in shells that aren't named, such as most elements' outer s, or in no orbital, as between the atoms. Most metals' empty p shells aren't projected on, so their neighbours' counts and shares take in part of that weight.", "The remaining notes are on the crystal's structure and ground state.", "r²SCAN puts the magnetic metals Cr, Fe and Co too low in energy beside many of their compounds, so one that has been made can seem unstable, most of all where that element is among its competing phases.", "r²SCAN can give a metal moments that are too large, or that the real one lacks, and can choose the wrong order."], "caution": "The crystal's structure or ground state is in some doubt; see the notes after the results.", "values": {"filled_shells": {"Co 3d": {"electrons_per_atom": 8.0, "centre_eV": -1.99, "lower_mark_eV": -4.0, "upper_mark_eV": -1.0}, "Rh 4d": {"electrons_per_atom": 8.5, "centre_eV": -3.53, "lower_mark_eV": -5.9, "upper_mark_eV": -1.8}, "Al 3p": {"electrons_per_atom": 2.1, "centre_eV": -4.69, "lower_mark_eV": -8.2, "upper_mark_eV": -1.6}}, "states_at_the_fermi_level_per_eV_per_atom": 0.21, "mean_states_per_eV_per_atom_in_ranges_from_the_fermi_level": {"−1.5 to 0 eV": 0.37, "−0.3 to 0 eV": 0.21, "0 to 0.3 eV": 0.27, "0 to 1.5 eV": 0.4}, "shares_at_the_fermi_level_percent": {"Rh 4d": 46, "Al 3p": 26, "Co 3d": 20, "the rest": 9}, "states_at_the_fermi_level_per_eV_per_atom_of_its_element": {"Co 3d": 0.42, "Rh 4d": 0.24, "Al 3p": 0.11}}, "structure": {"cell": {"a": 2.959, "c": 14.687}, "sites": [["Co", "1a", 0, 0, 0], ["Rh", "2g", 0, 0, 0.1951], ["Rh", "2g", 0, 0, 0.3984], ["Al", "1d", 0.5, 0.5, 0.5], ["Al", "2h", 0.5, 0.5, 0.0915], ["Al", "2h", 0.5, 0.5, 0.2956]], "relaxed_in": "r²SCAN", "starting_structure": "a calculated one from the Alexandria database"}, "ground_state": {"method": "r²SCAN", "program": "our DFT code", "energy_above_hull_meV_per_atom": 2, "magnetic_order": "ferromagnetic", "kind_of_order_is_decided_in_this_method": false}, "notes_on_the_results": {"notes": ["Within 1.5 eV of the Fermi level the density of states, per eV and atom and averaged over about 0.1 eV, is highest (0.95) at the lower end of that range. Within 1.5 eV of the Fermi level it is lowest (0.18) at −0.40 eV.", "The remaining notes are on the crystal's structure and ground state.", "The magnetic order is undecided, since the lowest states are too close to rank with confidence."]}, "run_times": {"this_property": ["Our DFT code, r²SCAN single point with density of states (10 atoms, 432 k-points, 2,420-point k-mesh for the density of states, spin-polarised): 37 s on 16 vCPUs (AMD EPYC)."]}}